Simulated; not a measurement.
{"formula": "Ga2CrS4", "space_group": "P-1", "property": "electric field gradients and quadrupole couplings", "method": {"name": "r²SCAN+rVV10", "program": "dft", "known_error": "In our tests on 74 crystals, none a known magnet or with a U, 83 quadrupole couplings lay typically 10% from the measured ones, but small ones can be far off, and in four salts with nearly degenerate d orbitals Fe's Mössbauer splittings were mostly 1.6 to 3 times too large."}, "notes": ["The gradients are for atoms at rest. Vzz is the tensor's principal value of largest size. A coupling is the size of eQVzz/h, for the isotope's tabulated quadrupole moment Q (Stone, IAEA, INDC(NDS)-0833, 2021). A site's number counts its element's sites in the structure's order.", "The gradients are those of the magnetic state, whose order, uneven filling of the orbitals or slight distortion can give a site a gradient or an asymmetry that the structure's symmetry forbids. Where it makes a site's atoms differ, the largest is given. An NQR line leaves out the hyperfine field of that order, which would split it.", "The remaining notes are on the crystal's structure and ground state.", "The crystal's structure is within 0.1 Å of space group C2/m.", "r²SCAN+rVV10 can choose the wrong magnetic order, or give one to a crystal that really has none."], "caution": "The crystal's structure or ground state is in some doubt; see the notes after the results.", "structure": {"cell": {"a": 3.61, "b": 3.656, "c": 12.233, "alpha": 93.98, "beta": 90.06, "gamma": 119.01}, "sites": [["Ga", "2i", 0.3655, 0.73, 0.7122], ["Cr", "1a", 0, 0, 0], ["S", "2i", 0.3135, 0.6326, 0.3703], ["S", "2i", 0.3378, 0.6689, 0.8912]], "relaxed_in": "r²SCAN+rVV10", "starting_structure": "a calculated one from the Materials Project"}, "values": {"sites": {"Ga": {"Vzz_1e21_V_per_m2": -5.53, "asymmetry": 0.12, "Vzz_axis": "towards a neighbouring S", "isotope": "69Ga", "quadrupole_coupling_size_MHz": 22.9, "highest_NQR_line_MHz": 11.5}, "Cr": {"Vzz_1e21_V_per_m2": -4.48, "asymmetry": 0.16, "isotope": "53Cr", "quadrupole_coupling_size_MHz": 16.2, "highest_NQR_line_MHz": 8.16}, "S1": {"Vzz_1e21_V_per_m2": -7.9, "asymmetry": 0.3, "isotope": "33S", "quadrupole_coupling_size_MHz": 13.3, "highest_NQR_line_MHz": 6.73}, "S2": {"Vzz_1e21_V_per_m2": 11.0, "asymmetry": 0.19, "isotope": "33S", "quadrupole_coupling_size_MHz": 18.4, "highest_NQR_line_MHz": 9.28}}}, "ground_state": {"method": "r²SCAN+rVV10", "program": "dft", "energy_above_hull_meV_per_atom": 62, "magnetic_order": "antiferromagnetic", "kind_of_order_is_decided_in_this_method": false}, "notes_on_the_results": {"notes": ["By Löwdin's projections, Ga's p orbital along the axis of Vzz holds 0.59 electrons, and the two across it 0.54 each on average. These counts move charge from anions to cations, so they compare only between sites with like neighbours, and to about 0.03 electron. In our tests an imbalance of under 0.2 electron followed the gradient poorly.", "The remaining notes are on the crystal's structure and ground state.", "The crystal's relaxation began in space group P-3m1 with 7 atoms in the primitive cell, and didn't keep that symmetry.", "Learned potentials relaxed some other structures of this formula and put them higher, and DFT didn't calculate them, so one may still be lower.", "The magnetic order is undecided, since the states that were compared may fill their orbitals differently.", "Calculated moments can open a gap as narrow as this crystal's in one that is really a metal, as r²SCAN's do in TaSe₂, though a real gap may also be wider."]}, "run_times": {"this_property": ["r²SCAN+rVV10 single point with electric field gradients (14 atoms, 150 k-points, spin-polarised): 21 s on 16 vCPUs (AMD EPYC).", "r²SCAN+rVV10 single point (14 atoms, 150 k-points, spin-polarised): 27 s on 16 vCPUs (AMD EPYC).", "Together these used 13 vCPU-minutes."]}}